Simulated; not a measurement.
{"formula": "Rb2PbPuS4", "space_group": "P2/m", "property": "band gap", "method": {"name": "HSE06, without phonons or spin–orbit coupling", "program": "dft", "known_error": "We have no test on such magnets, and in our tests on four magnetic dioxides of actinides HSE06 missed the measured gap by 0.3 eV on average."}, "notes": ["Whether the gap is direct is judged in the zone of the magnetic cell, which is twice as large as the crystal's primitive cell and folds its bands.", "Spin–orbit coupling, which is left out, splits a partly filled f shell, and may change this gap markedly.", "The remaining notes are on the crystal's structure and ground state.", "A partly filled 5f shell has several states in r²SCAN, and a calculation can end in one that is up to 0.1 eV per atom above the lowest, with another gap and another ranking of the magnetic orders.", "r²SCAN puts the filled 5f levels of plutonium too high and the empty ones too low, so the real gap may be much wider than r²SCAN's.", "r²SCAN+rVV10 can choose the wrong magnetic order, or give one to a crystal that really has none."], "caution": "The crystal's structure or ground state is in some doubt; see the notes after the results.", "values": {"band_gap_eV": 1.03, "gap_type": "indirect", "least_direct_gap_eV": 1.2, "band_gap_with_spin_orbit_eV": null}, "structure": {"cell": {"a": 7.307, "b": 4.178, "c": 7.886, "beta": 107.47}, "sites": [["Rb", "1a", 0, 0, 0], ["Rb", "1e", 0.5, 0.5, 0], ["Pb", "1f", 0, 0.5, 0.5], ["Pu", "1g", 0.5, 0, 0.5], ["S", "2m", 0.2616, 0, 0.6991], ["S", "2n", 0.2889, 0.5, 0.3069]], "relaxed_in": "r²SCAN+rVV10", "starting_structure": "a calculated one from the Alexandria database"}, "ground_state": {"method": "r²SCAN+rVV10", "program": "dft", "energy_above_hull_meV_per_atom": 0, "band_gap_eV": 0.44, "band_gap_with_spin_orbit_eV": 0.41, "magnetic_order": "antiferromagnetic"}, "notes_on_the_results": {"notes": ["HSE06 with spin–orbit coupling isn't set up here for magnets. The change that the coupling makes in r²SCAN+rVV10 would leave a gap of 1.01 eV, but what it does to this partly filled shell there needn't hold in HSE06.", "The remaining notes are on the crystal's structure and ground state.", "The ground state's moments on plutonium are the spins alone, without the orbital moments that spin–orbit coupling brings. The real moments on plutonium, and their order, may be quite different, or they may vanish.", "A run with spin–orbit coupling can settle in several states, so it was started both afresh and from the saved density of a run without the coupling. The start from the density gives the values with the coupling, since it ended 23 meV per Pu atom below the fresh start, which had a gap of 0.49 eV. These starts can't rule out a still lower state. Each run that read the density was on the DFT code, and its time includes a repeat of the run that saved it."]}, "run_times": {"this_property": ["HSE06 single point with band energies, 2 runs (16 atoms, 18 k-points, bands at 7 k-points, spin-polarised): 11 to 15 min each on 16 vCPUs.", "PBEsol+U single point, 2 runs (16 atoms, 6 k-points, spin-polarised): 22 to 40 s each on 4 vCPUs (Intel Xeon).", "PBEsol+U search for the lowest filling of the orbitals (16 atoms, 6 k-points, spin-polarised, light settings): 4.1 min on 4 vCPUs (Intel Xeon).", "Together these used 7.1 vCPU-hours."]}}